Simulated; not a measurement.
{"formula": "Ba3Gd2O7", "space_group": "I4/mmm", "property": "surface energy and work function", "of": {"face": "(1 0 5)", "terminations": ["half a plane of Ba, with BaGd2O2 at 0.24 Å beneath it as cut", "half a plane of Ba, with 5 O at 1.32 Å beneath it as cut"]}, "method": {"name": "r²SCAN on a slab", "program": "dft", "known_error": "In our r²SCAN tests on four faces of Fe and Ni, work functions were 0.25 to 1.0 eV too low, and Fe's mean surface energy matched measurement; other magnets' are untested."}, "notes": ["The slab was started in the crystal's magnetic order, and no other was tried at the face.", "The surface stress is rough: in our test on one face of a metal, it went from 0.8 to 1.9 N/m with the mesh and the thickness.", "The moments are sizes, for each element's outermost atoms, however deep those lie. Each is within a sphere whose radius is about 0.4 of its atom's shortest bond, so a change in that bond at the face changes the value by that alone.", "The cut leaves half of one plane on each side, and a face that ends in a whole plane can have very different values.", "The cut breaks 21.1 Ba–O (2.54 to 3.13 Å) and 5.8 Gd–O (2.20 to 2.21 Å) bonds per nm², for the two new faces together.", "The slab's two sides differ, so its energy and stress are their means, and any pair of numbers is in the order of the terminations.", "The slab is bare and stoichiometric. A learned potential (PET-OMat, with Tb for Gd) chose its cut and starting positions, from which r²SCAN relaxed it, with its middle held. A reconstruction may have been missed, and no other thickness was tried.", "The remaining notes are on the crystal's structure and ground state.", "Without a U, r²SCAN can turn an insulating oxide or halide with moments into a metal.", "r²SCAN can give a metal moments that are too large, or that the real one lacks, and can choose the wrong order."], "caution": "Some of these results are doubtful; see the notes after them.", "structure": {"cell": {"a": 4.403, "c": 22.027}, "sites": [["Ba", "2a", 0, 0, 0], ["Ba", "4e", 0, 0, 0.1847], ["Gd", "4e", 0, 0, 0.4002], ["O", "2b", 0, 0, 0.5], ["O", "4e", 0, 0, 0.2999], ["O", "8g", 0, 0.5, 0.0982]], "relaxed_in": "r²SCAN", "starting_structure": "a calculated one from the Alexandria database", "slab": {"atoms": 96, "thickness_A": 12.5, "surface_cell": {"a": 8.81, "b": 15.73, "gamma": 98.0}}}, "values": {"mean_surface_energy_J_per_m2": 0.79, "work_function_eV": [3.18, 4.46], "mean_tensile_surface_stress_averaged_over_directions_N_per_m": -0.4, "outer_atoms_move_out_from_slab_middle_A": [{"Ba": -0.39}, {"Ba": -0.18}], "moment_within_spheres_of_topmost_atoms_μB": [{"Gd": 6.76, "O": 0.03}, {"Gd": 6.67, "O": {"least": 0.3, "greatest": 0.73}}], "their_moment_within_spheres_in_the_crystal_μB": [{"Gd": 6.61, "O": 0.2}, {"Gd": 6.61, "O": 0.24}]}, "ground_state": {"method": "r²SCAN", "program": "dft", "energy_above_hull_meV_per_atom": 100, "magnetic_order": "ferromagnetic", "kind_of_order_is_decided_in_this_method": false}, "notes_on_the_results": {"notes": ["Relaxing forms new O–O bonds of 1.34 Å.", "It moves O atoms by up to 1.1 Å, so the values are of a face that has rearranged, and may no longer end as it was cut.", "Relaxed in a learned potential, the crystal itself gains a little by distorting, which may have lowered this surface energy by up to 0.06 J/m².", "Another cut of this face gives 0.71 J/m², as the mean of its two sides.", "The remaining notes are on the crystal's structure and ground state.", "The magnetic order is undecided, since the lowest states are too close to rank with confidence."]}, "run_times": {"this_property": ["The learned potential PET-OMat, first guess at the structure, which DFT may not use (12 atoms): 8 s on 4 vCPUs (AMD EPYC).", "The learned potential PET-OMat, screening and relaxations of candidate slabs, 5 runs: from 89 s (at most 96 atoms, 1 face) to 8.4 min (at most 96 atoms, 13 faces) on 16 vCPUs (AMD EPYC), summing to 19 min.", "r²SCAN relaxation in a fixed cell, 5 runs (spin-polarised, cell with vacuum): from 17 s (12 atoms, 81 k-points, 6 steps) to 26 min (96 atoms, 15 k-points, 13 steps) on 16 vCPUs (AMD EPYC), summing to 47 min.", "r²SCAN single point, 10 runs (spin-polarised): from 16 s (12 atoms, 169 k-points, cell with vacuum) to 15 min (96 atoms, 28 k-points, cell with vacuum) on 16 vCPUs (AMD EPYC), summing to 41 min.", "Together these used 29 vCPU-hours.", "These runs were for 5 cuts of its faces together."]}}